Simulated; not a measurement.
{"material": "amorphous SiO₂/largely crystalline HfO₂ with an oxide layer of 75% Ra and 25% Y", "family": "dipole layers between amorphous silica and largely crystalline hafnia", "design": {"dopant": "Ra", "codopant": "Y", "share": 25}, "added_cations_1e14_per_cm2": {"Ra": 5.44, "Y": 1.81}, "method": "Learned potentials made this structure. NEP89 quenched the two films, and PET-MAD relaxed them, and then, with every mass set to 25 u, melted the middle of the stack at 5000 K, held it at 3200 K for 4.5 ps, cooled it to 1400 K in 9 ps and then to 100 K, and relaxed it. r²SCAN at 500 eV (PAW, Γ point, dipole correction) then relaxed it for up to 12 steps, towards 0.12 eV/Å. Atoms tagged 0 stayed where the potentials put them, and those tagged 2 moved as one body. The undoped stacks' and crystalline oxides' values were calculated beforehand in the DFT code, with the same PAW files. A threshold shift is the vacuum step of a blank, which is the same stack with a layer of HfO₂, less this stack's.", "check_against_measurements": "This method missed its check: for six elements, differences between mean shifts were 0.32 V off, where 0.25 was allowed and predicting no change gives 0.44. That supports a large change's direction, and not its size. The other quantities are unchecked. No measured shift was compared for Ra. Measured with Y alone, in other stacks: −0.14 V for 0.1 nm of its oxide, and −0.22 V for 0.7 nm (Zheng et al., IEEE Transactions on Electron Devices, 2022).", "limits": "There is no silicon channel, gate metal or fixed charge, and the layer was put at the interface by hand. The potentials have no explicit long-range electrostatics. PET-MAD's energies favour large dipoles more than r²SCAN's do, so it probably exaggerates differences between layers. The slab's free faces can set its gap. The melt's height is fixed by an assumed volume for each oxide, which the added thickness mostly repeats.", "note": "This is one small glass. Its step scatters from glass to glass by 0.6 to 1.2 V, depending on the layer, so only the mean of many is a prediction. A state's shares are as the DFT code divides it among the atoms, and another division would give other shares.", "zero_of_the_shifts": "The blank only adds HfO₂ to HfO₂, which should shift nothing, yet its vacuum step lies 0.26 ± 0.05 V from that of the stack with no layer, for an unknown cause. So the zero of these shifts is unsure by about that much, and those from the blank were mostly more negative than the measured ones.", "threshold_shift_of_all_cells_V": {"mean": -0.952, "standard_error": 0.089, "cells": 128, "mean_from_the_stack_with_no_layer": -0.687}, "r2SCAN": {"vacuum_step_hafnia_less_silica_eV": -0.642, "slab_gap_eV": 3.981, "highest_filled_state_shares": {"O": 0.95, "Si": 0.0, "Hf": 0.05, "Ra": 0.0, "Y": 0.0}, "lowest_empty_state_shares": {"O": 0.64, "Si": 0.09, "Hf": 0.05, "Ra": 0.2, "Y": 0.02}, "threshold_shift_V": -0.653, "largest_force_left_eV_per_angstrom": 0.092, "dopants": {"Ra": {"effective_coordination_number": 5.78, "oxygen_bond_angstrom": 2.783, "share_of_its_oxygens_on_Si": 0.57, "share_of_its_oxygens_on_Hf": 0.46}, "Y": {"effective_coordination_number": 4.63, "oxygen_bond_angstrom": 2.206, "share_of_its_oxygens_on_Si": 0.7, "share_of_its_oxygens_on_Hf": 0.3}}, "Si_O_Si_bridges": 42, "oxygens_on_one_Si": 12, "O_O_bonds": 0}, "structure_from_the_learned_potentials": {"cell_angstrom": [10.5, 10.5, 30.0], "elements": "O O Si O O O O Si O O O Si O O O Si O Si Si O O O O O O O Si O Si Si O O O Si O O Si O Si O Si O O O O Si O O Si O Si O O O O Si O O Si O O Si Si O O Si Si O Si Si O O O O Hf O O O O O O O O O Hf Hf O Hf Hf O O Hf O Hf O O O Hf O Hf Hf O O O O O O Hf Hf O O O Hf Hf O O Hf O Hf O O Hf O O O Hf O O O O Hf Hf O Hf O O O Hf O O O O Hf Hf Ra Ra O O O Ra O O O O O O Ra Y Ra Ra Y", "tags": "10001001100001100100101100100110101011111001100111110011100001001111001122121112221222121112211211212121222122111212121122221221111222112111212111111111111111111", "positions_angstrom": [[5.004, 6.709, 8.786], [10.329, 9.98, 5.485], [3.38, 1.358, 6.188], [6.757, 5.049, 8.382], [0.867, 9.906, 9.991], [6.169, 8.656, 5.685], [4.841, 9.188, 7.867], [1.418, 6.123, 12.944], [5.189, 4.115, 13.019], [3.032, 5.545, 5.26], [8.821, 7.913, 5.561], [7.364, 7.682, 6.228], [7.902, 3.769, 6.413], [8.688, 8.738, 11.74], [2.717, 1.743, 10.138], [0.332, 0.782, 6.303], [10.494, 8.426, 7.593], [4.054, 2.095, 9.234], [10.331, 9.633, 8.682], [9.469, 2.91, 8.409], [9.396, 4.248, 10.802], [4.723, 3.605, 9.009], [6.735, 2.898, 11.413], [5.185, 1.278, 10.053], [10.488, 4.592, 6.705], [1.016, 7.548, 5.294], [10.259, 3.432, 9.709], [3.54, 8.05, 5.922], [9.413, 3.357, 6.848], [6.333, 4.378, 11.902], [0.163, 8.907, 14.491], [0.295, 0.471, 7.907], [0.258, 2.085, 10.478], [10.304, 8.426, 5.963], [4.546, 6.101, 14.585], [1.853, 0.997, 5.868], [3.975, 4.849, 13.828], [9.188, 3.119, 13.279], [6.133, 1.335, 11.387], [4.356, 7.443, 19.015], [1.397, 0.917, 10.591], [9.912, 2.078, 5.981], [6.963, 6.157, 5.925], [5.675, 5.32, 10.799], [0.906, 4.482, 9.185], [3.625, 4.202, 6.026], [1.872, 6.428, 7.425], [10.446, 5.352, 12.962], [7.852, 9.442, 10.566], [6.493, 8.671, 10.038], [5.402, 5.135, 9.224], [1.445, 0.449, 12.14], [3.558, 1.579, 7.795], [3.666, 2.724, 5.336], [7.431, 0.43, 11.041], [5.942, 8.092, 8.624], [7.66, 5.099, 12.559], [4.324, 0.111, 5.721], [2.386, 6.914, 5.942], [5.187, 4.408, 6.393], [7.48, 7.823, 7.828], [9.181, 4.443, 12.399], [4.714, 9.126, 6.266], [2.556, 3.998, 7.249], [1.367, 7.292, 11.888], [0.894, 7.761, 15.422], [3.469, 2.49, 16.066], [5.554, 0.986, 12.834], [6.7, 4.818, 6.77], [1.29, 4.928, 7.661], [10.41, 6.838, 16.28], [8.862, 9.642, 9.294], [6.392, 5.801, 24.676], [1.142, 8.555, 22.915], [3.015, 3.635, 19.314], [1.134, 5.828, 22.724], [7.821, 10.091, 18.98], [1.35, 10.221, 18.934], [2.897, 10.166, 21.065], [4.646, 8.557, 22.904], [4.645, 0.582, 22.719], [6.393, 0.551, 24.671], [7.825, 4.805, 18.965], [2.89, 5.803, 24.67], [9.895, 9.675, 23.213], [8.14, 1.838, 24.308], [2.753, 3.271, 17.29], [8.141, 7.087, 24.306], [0.927, 0.782, 20.61], [6.371, 9.908, 21.052], [9.922, 4.744, 21.006], [4.642, 1.84, 24.302], [4.641, 3.306, 22.913], [4.818, 0.707, 20.611], [6.345, 4.653, 21.075], [9.892, 8.24, 24.74], [6.374, 7.18, 20.607], [8.329, 0.606, 17.206], [6.39, 8.242, 24.727], [4.643, 6.102, 20.642], [4.642, 7.092, 24.297], [4.766, 4.803, 18.982], [6.39, 2.992, 24.737], [6.607, 1.969, 20.708], [1.138, 3.303, 22.912], [9.889, 5.798, 24.676], [8.148, 8.552, 22.915], [9.822, 8.603, 19.243], [9.887, 4.422, 23.206], [9.889, 2.99, 24.733], [7.353, 0.056, 15.642], [2.068, 8.57, 16.262], [8.147, 6.011, 20.545], [2.889, 4.423, 23.206], [9.834, 7.204, 20.757], [2.895, 8.242, 24.727], [2.863, 8.722, 19.6], [9.895, 0.55, 24.685], [8.126, 0.703, 20.648], [3.005, 4.717, 21.081], [2.89, 2.991, 24.733], [2.895, 9.675, 23.202], [8.148, 0.576, 22.728], [4.643, 5.827, 22.72], [9.953, 1.541, 16.468], [1.14, 1.839, 24.305], [2.896, 0.551, 24.669], [4.587, 9.929, 19.08], [8.192, 7.493, 18.856], [9.66, 9.452, 17.325], [6.358, 3.442, 19.311], [6.392, 4.424, 23.207], [8.139, 3.299, 22.913], [1.139, 7.089, 24.304], [9.719, 1.693, 19.94], [7.439, 2.284, 17.948], [8.139, 5.826, 22.724], [1.074, 6.096, 20.63], [2.856, 7.297, 21.014], [1.942, 2.332, 20.242], [1.138, 0.58, 22.724], [6.054, 8.32, 17.079], [6.399, 9.675, 23.202], [6.264, 8.537, 19.017], [4.76, 9.91, 15.217], [6.994, 2.447, 14.589], [3.414, 3.663, 14.85], [2.484, 1.249, 15.621], [4.94, 1.923, 16.17], [1.112, 2.501, 13.674], [1.574, 5.061, 18.949], [1.708, 6.713, 14.435], [1.153, 7.682, 19.099], [9.826, 9.835, 20.981], [4.55, 2.265, 19.377], [2.646, 5.019, 12.82], [3.375, 6.158, 16.89], [1.007, 10.491, 16.766], [8.074, 7.648, 15.638], [9.98, 3.816, 18.033], [0.249, 9.04, 12.264]]}, "structure_after_r2SCAN": {"cell_angstrom": [10.5, 10.5, 30.0], "elements": "O O Si O O O O Si O O O Si O O O Si O Si Si O O O O O O O Si O Si Si O O O Si O O Si O Si O Si O O O O Si O O Si O Si O O O O Si O O Si O O Si Si O O Si Si O Si Si O O O O Hf O O O O O O O O O Hf Hf O Hf Hf O O Hf O Hf O O O Hf O Hf Hf O O O O O O Hf Hf O O O Hf Hf O O Hf O Hf O O Hf O O O Hf O O O O Hf Hf O Hf O O O Hf O O O O Hf Hf Ra Ra O O O Ra O O O O O O Ra Y Ra Ra Y", "tags": "10001001100001100100101100100110101011111001100111110011100001001111001122121112221222121112211211212121222122111212121122221221111222112111212111111111111111111", "positions_angstrom": [[5.016, 6.702, 8.814], [10.329, 9.98, 5.485], [3.38, 1.358, 6.188], [6.757, 5.049, 8.382], [0.872, 9.884, 9.972], [6.169, 8.656, 5.685], [4.841, 9.188, 7.867], [1.418, 6.091, 12.996], [5.203, 4.141, 13.108], [3.032, 5.545, 5.26], [8.821, 7.913, 5.561], [7.364, 7.682, 6.228], [7.902, 3.769, 6.413], [8.723, 8.72, 11.67], [2.738, 1.692, 10.138], [0.332, 0.782, 6.303], [10.494, 8.426, 7.593], [4.066, 2.083, 9.241], [10.331, 9.633, 8.682], [9.469, 2.91, 8.409], [9.376, 4.21, 10.792], [4.723, 3.605, 9.009], [6.704, 2.875, 11.466], [5.221, 1.272, 10.017], [10.488, 4.592, 6.705], [1.016, 7.548, 5.294], [10.265, 3.417, 9.714], [3.54, 8.05, 5.922], [9.413, 3.357, 6.848], [6.337, 4.357, 11.969], [0.04, 8.805, 14.498], [0.295, 0.471, 7.907], [0.297, 2.079, 10.466], [10.304, 8.426, 5.963], [4.525, 6.181, 14.615], [1.853, 0.997, 5.868], [3.98, 4.892, 13.904], [9.227, 3.023, 13.256], [6.12, 1.315, 11.394], [4.249, 7.454, 19.166], [1.405, 0.883, 10.597], [9.912, 2.078, 5.981], [6.963, 6.157, 5.925], [5.709, 5.289, 10.827], [0.903, 4.48, 9.178], [3.625, 4.202, 6.026], [1.872, 6.428, 7.425], [10.492, 5.241, 12.942], [7.863, 9.456, 10.545], [6.495, 8.684, 10.03], [5.418, 5.123, 9.258], [1.428, 0.416, 12.138], [3.558, 1.579, 7.795], [3.666, 2.724, 5.336], [7.432, 0.426, 11.046], [5.942, 8.089, 8.635], [7.694, 5.035, 12.603], [4.324, 0.111, 5.721], [2.386, 6.914, 5.942], [5.187, 4.408, 6.393], [7.48, 7.823, 7.828], [9.199, 4.359, 12.405], [4.714, 9.126, 6.266], [2.556, 3.998, 7.249], [1.362, 7.271, 11.946], [0.81, 7.721, 15.474], [3.442, 2.539, 16.146], [5.498, 0.936, 12.806], [6.7, 4.818, 6.77], [1.29, 4.928, 7.661], [10.35, 6.81, 16.363], [8.844, 9.682, 9.246], [6.297, 5.836, 24.791], [1.047, 8.59, 23.031], [2.93, 3.658, 19.407], [1.038, 5.862, 22.839], [7.707, 10.095, 19.083], [1.299, 10.264, 19.027], [2.806, 10.184, 21.189], [4.551, 8.592, 23.019], [4.549, 0.617, 22.834], [6.297, 0.586, 24.787], [7.738, 4.814, 19.091], [2.794, 5.837, 24.785], [9.8, 9.71, 23.328], [8.045, 1.873, 24.424], [2.724, 3.297, 17.386], [8.046, 7.122, 24.421], [0.842, 0.806, 20.701], [6.287, 9.935, 21.19], [9.834, 4.763, 21.129], [4.547, 1.875, 24.418], [4.546, 3.34, 23.028], [4.732, 0.717, 20.722], [6.247, 4.663, 21.198], [9.797, 8.275, 24.856], [6.281, 7.184, 20.713], [8.265, 0.626, 17.329], [6.295, 8.277, 24.843], [4.55, 6.106, 20.75], [4.546, 7.127, 24.412], [4.682, 4.821, 19.088], [6.294, 3.027, 24.852], [6.536, 1.983, 20.814], [1.043, 3.338, 23.028], [9.794, 5.833, 24.791], [8.053, 8.587, 23.03], [9.714, 8.615, 19.347], [9.792, 4.457, 23.321], [9.793, 3.025, 24.848], [7.306, 0.019, 15.786], [1.962, 8.597, 16.272], [8.048, 6.024, 20.642], [2.793, 4.458, 23.321], [9.735, 7.215, 20.855], [2.8, 8.276, 24.842], [2.768, 8.728, 19.736], [9.8, 0.584, 24.8], [8.034, 0.703, 20.751], [2.921, 4.724, 21.2], [2.794, 3.026, 24.848], [2.8, 9.709, 23.317], [8.052, 0.611, 22.843], [4.548, 5.862, 22.835], [9.879, 1.546, 16.563], [1.045, 1.873, 24.42], [2.801, 0.585, 24.785], [4.51, 9.944, 19.205], [8.092, 7.511, 18.963], [9.605, 9.482, 17.447], [6.275, 3.45, 19.419], [6.297, 4.458, 23.322], [8.043, 3.334, 23.028], [1.044, 7.124, 24.42], [9.625, 1.671, 20.006], [7.359, 2.297, 18.065], [8.044, 5.861, 22.839], [0.982, 6.106, 20.728], [2.75, 7.318, 21.157], [1.839, 2.36, 20.338], [1.042, 0.615, 22.839], [5.893, 8.26, 17.2], [6.303, 9.71, 23.317], [6.153, 8.523, 19.099], [4.675, 9.91, 15.318], [6.989, 2.374, 14.596], [3.39, 3.742, 14.952], [2.451, 1.298, 15.702], [4.919, 1.989, 16.231], [1.204, 2.536, 13.657], [1.502, 5.091, 19.063], [1.632, 6.648, 14.51], [1.059, 7.718, 19.23], [9.738, 9.848, 21.1], [4.46, 2.285, 19.524], [2.675, 5.022, 12.861], [3.364, 6.211, 16.96], [0.953, 10.526, 16.851], [8.014, 7.777, 15.765], [9.906, 3.82, 18.123], [0.243, 9.011, 12.316]]}, "run_times": ["melt and quench of 2 cells with the learned potential PET-MAD, 64 runs (161 atoms): 4,298 to 8,013 s each on 4 vCPUs (AMD EPYC).", "r²SCAN relaxation, 128 runs (161 atoms): 317 to 2,439 s each on 16 vCPUs (AMD EPYC, Intel Xeon).", "HSE06 single point, 4 runs (161 atoms): 705 to 939 s each on 16 vCPUs (AMD EPYC, Intel Xeon)."]}